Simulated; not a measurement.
{"formula": "Li4MgSeO6", "space_group": "C2", "property": "spin–orbit splittings at the band edges", "method": {"name": "r²SCAN with spin–orbit coupling", "program": "dft", "known_error": "In our tests on 11 semiconductors with no atom heavier than tellurium, r²SCAN's split-off energies were typically 5% under the measured ones (in Carrier and Wei, arXiv:cond-mat/0403409), while its gaps are usually too narrow, and its spin splittings have had only one test against measurement (Sakano et al., arXiv:1205.3005)."}, "notes": ["The bands, and so the gap, were made self-consistent with spin–orbit coupling, with no atom moved.", "Coordinates of k are in the reciprocal axes of the conventional cell.", "The remaining notes are on the crystal's structure and ground state.", "The gap in r²SCAN is typically 20 to 30% too narrow, by our tests."], "structure": {"cell": {"a": 5.032, "b": 8.714, "c": 5.015, "beta": 109.86}, "sites": [["Li", "2a", 0, 0, 0], ["Li", "2a", 0, 0.3129, 0], ["Li", "2a", 0, 0.6689, 0], ["Li", "2b", 0, 0.8288, 0.5], ["Mg", "2b", 0, 0.4943, 0.5], ["Se", "2b", 0, 0.1612, 0.5], ["O", "4c", 0.2167, 0.3108, 0.7264], ["O", "4c", 0.2222, 0.1591, 0.2837], ["O", "4c", 0.2258, 0.0164, 0.7261]], "relaxed_in": "r²SCAN", "starting_structure": "a calculated one from the Open Quantum Materials Database"}, "values": {"r²SCAN_gap_without_the_coupling_eV": 3.42, "r²SCAN_gap_with_the_coupling_eV": 3.42, "valence_top_at": "zone-boundary point k = (0, 1, 0)", "conduction_bottom_at": "Γ", "valence_spin_splitting_meV": 0, "valence_spin_splitting_coefficient_α_eV_Å": "under 0.05", "conduction_spin_splitting_meV": 0, "conduction_spin_splitting_coefficient_α_eV_Å": "under 0.05"}, "ground_state": {"method": "r²SCAN", "program": "dft", "energy_above_hull_meV_per_atom": 0, "magnetic_order": "none"}, "notes_on_the_results": {"notes": ["Without the coupling, neither edge is a threefold level that lies clear of the other bands, so no split-off energy is given.", "Spins at the valence edge: the band's two branches lie within 1 meV of each other. Near the zone-boundary point k = (0, 1, 0) they have no splitting that is linear in k, or one with a coefficient under 0.05 eV Å. The fit gives about 0.007, which is too small to be resolved here.", "Spins at the conduction edge: the band's two branches lie within 1 meV of each other. Near Γ they have no splitting that is linear in k, or one with a coefficient under 0.05 eV Å."]}, "run_times": {"this_property": ["r²SCAN+SOC single point with band energies (12 atoms, 100 k-points, with a search for the band edges over many further k-points): 16 s on 16 vCPUs (AMD EPYC)."]}}